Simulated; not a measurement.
{"formula": "BaYCuTe3", "space_group": "Cmcm", "property": "point defect", "of": {"defect": "N on Te's site", "site": ["Te", "4c", 0, 0.9306, 0.25]}, "method": {"name": "DD-RSH-CAM supercell at one k-point, with the atoms held where r²SCAN+rVV10 left them after a search in PBEsol, and corrected for its size", "program": "VASP 6.6.1, with our DFT code for the band gap and the permittivities, and pydefect 0.10.1 for the correction", "known_error": "Four deep acceptors' levels were 0.4 to 1.2 eV deeper than measured."}, "notes": ["Charges from +1 to −1 were calculated, in a supercell of 48 atoms whose images lie 9.9 Å apart. There, at one mean-value k-point, away from Γ, VASP relaxed twelve defect structures with PBEsol, and then, with r²SCAN+rVV10, the best at each charge that the defect held. A relaxation stops, often at its first step in the second functional, once it is predicted to gain under 4 meV more in the first or 8 meV in the second, and that gain is counted. One that runs out of steps may have up to 50 meV left. The size correction (after Kumagai and Oba) uses a static permittivity of 13.5 to 17.6 by axis. Of two sites it is on the one that is lowest at a charge of −1, by 0.05 eV in PBEsol. Its other charges were started only there, and on another site its levels may differ.", "Only the nearest neighbours are listed, so longer bonds may be left out.", "A shallow level's depth isn't the hybrid's own, since the model takes its mass and permittivity from the study in r²SCAN.", "The remaining notes are on the crystal's structure and ground state.", "r²SCAN+rVV10 puts Cu's and Ag's filled d levels too high, so such a compound's gap is typically 0.6 to 1.1 eV too narrow, and can close.", "With spin–orbit coupling a gap in r²SCAN+rVV10 is usually too narrow, so it needn't be nearer the real one than the gap without."], "caution": "Some of these results are doubtful; see the notes after them.", "structure": {"cell": {"a": 4.41, "b": 14.79, "c": 11.355}, "sites": [["Ba", "4c", 0, 0.2507, 0.25], ["Y", "4a", 0, 0, 0], ["Cu", "4c", 0, 0.5334, 0.25], ["Te", "4c", 0, 0.9306, 0.25], ["Te", "8f", 0, 0.3625, 0.5613]], "relaxed_in": "r²SCAN+rVV10", "starting_structure": "a measured one from the Crystallography Open Database"}, "values": {"host_band_gap_eV": 1.36, "stable_charges": [0, -1], "transition_levels": [{"charges": "0/-1", "above_valence_band_eV": 0.02, "below_conduction_band_eV": 1.34, "kind": "shallow acceptor"}]}, "ground_state": {"method": "r²SCAN+rVV10", "program": "our DFT code", "energy_above_hull_meV_per_atom": 0, "magnetic_order": "none"}, "notes_on_the_results": {"notes": ["VASP then ran DD-RSH-CAM on two of the defect's structures and on the perfect cell, with the atoms held. Those are the states that were stable in r²SCAN or might become so, and the hybrid hasn't tested any other charge. The valence-band top is the perfect cell's highest level, moved by r²SCAN's step from its k-point to the true top, and the gap of 1.4 eV is DD-RSH-CAM's by our DFT code. These values leave out spin–orbit coupling, which narrows the ground state's gap by 0.19 eV. DD-RSH-CAM's share of exact exchange falls from 100% at short range to 12% at long range, which is the inverse of the crystal's electronic permittivity, and is half way between at 0.4 Å. In our tests DD-RSH-CAM gives Cu₂O its measured gap, but makes those of CuCl, CuBr and CuI 0.5 to 0.8 eV too wide.", "As the Fermi level rises through the gap, the defect's charge goes from 0 to −1. (0/−1) is shallow: no deeper state of its hole was found, and a hydrogen-like model with a calculated band mass of 0.41 free-electron masses binds it by roughly 0.023 eV. No positive state was found to be stable in the gap.", "Counting from the valence-band top, the study from r²SCAN+rVV10's energies, in HSE06's gap of 1.2 eV, has (0/−1) shallow, about 0.023 eV from the valence-band top by a hydrogen-like model.", "At a charge of −1, it has 1 Cu at 2.09 Å, 2 Y at 2.18 Å and 1 Ba at 2.87 Å, where Te had 2 Cu at 2.68 Å, 2 Y at 3.02 Å and 2 Ba at 3.46 Å (of which 1 Ba is now 3.73 Å away and 1 Cu is now 3.69 Å away), and lies 0.4 Å off the site, and 2 Y atoms have moved 0.8 Å towards the defect's site.", "In DD-RSH-CAM some of the charge is in a band at a charge of 0, so that state is left out.", "These further numbers aren't settled. A state at a charge of 0 isn't counted, since some of the charge is in a band. If it is counted, then by DD-RSH-CAM's own states, at 0 and −1, (0/−1) lies 0.03 eV above the valence-band top. The energy of so spread a hole depends on the cell. At its one k-point, the perfect crystal's highest filled level lies 0.28 eV below the valence-band top, and the hole gains up to 0.20 eV by exchange with itself."]}, "run_times": {"this_property": ["Our DFT code, r²SCAN DFPT permittivity and Born charges with their ground state (12 atoms, 80 k-points, 605-point k-mesh for the density and further k-points of its own for the field's response): 2.6 min on 16 vCPUs (AMD EPYC).", "Our DFT code, RPA@r²SCAN dielectric matrix at one q-point with its ground state (12 atoms, 3 k-points, 1,545 empty bands, 150 eV screening cutoff): 56 s on 16 vCPUs (AMD EPYC).", "Our DFT code, DD-RSH-CAM single point (12 atoms, 48 k-points): 2.6 min on 16 vCPUs (AMD EPYC).", "Our DFT code, DD-RSH-CAM's screened stand-in single point with band energies (12 atoms, 48 k-points, bands at 1 k-point): 4.0 min on 16 vCPUs (AMD EPYC).", "Our DFT code, r²SCAN single point, 2 runs (12 atoms): 10 s (24 k-points) and 18 s (120 k-points) on 4 vCPUs (AMD EPYC).", "Our DFT code, r²SCAN single point with band energies (12 atoms, 80 k-points, bands at 82 k-points): 15 s on 16 vCPUs (AMD EPYC).", "Our DFT code, r²SCAN single point with band energies (12 atoms, 80 k-points, bands at 17 k-points): 11 s on 4 vCPUs (AMD EPYC).", "Our DFT code, HSE06 single point with band energies (12 atoms, 48 k-points, bands at 1 k-point): 3.0 min on 16 vCPUs (AMD EPYC).", "Our DFT code, HSE06 single point (12 atoms, 48 k-points): 2.6 min on 16 vCPUs (AMD EPYC).", "Our DFT code, r²SCAN single point with band energies (12 atoms, 81 k-points, bands at 4 k-points): 20 s on 4 vCPUs (AMD EPYC).", "Our DFT code, r²SCAN DFPT Γ-point phonons, permittivity and Born charges with their ground state (12 atoms, 80 k-points, 605-point k-mesh for the density and further k-points of its own for the field's response): 2.7 min on 16 vCPUs (AMD EPYC).", "pydefect, finite-size charge corrections, 12 runs: 2 to 3 s each on 4 vCPUs (AMD EPYC), summing to 28 s.", "Its runs, timed or not, include those on the perfect crystal, and the semilocal search for the defect's structures."]}}